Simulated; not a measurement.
{"formula": "SrAg2As2", "space_group": "P4/nmm", "property": "electric field gradients and quadrupole couplings", "method": {"name": "r²SCAN", "program": "dft", "known_error": "In our tests on 74 crystals, 83 quadrupole couplings of various elements lay typically 10% from the measured ones, and within 25% four times in five, though small ones can be far off."}, "notes": ["The gradients are for atoms at rest. Vzz is the tensor's principal value of largest size. A coupling is the size of eQVzz/h, for the isotope's tabulated quadrupole moment Q (Stone, IAEA, INDC(NDS)-0833, 2021). A site's number counts its element's sites in the structure's order."], "caution": "Some of these results are doubtful; see the notes after them.", "structure": {"origin_choice": 2, "cell": {"a": 4.449, "c": 11.242}, "sites": [["Sr", "2c", 0.25, 0.25, 0.2452], ["Ag", "2a", 0.75, 0.25, 0], ["Ag", "2c", 0.25, 0.25, 0.6335], ["As", "2b", 0.75, 0.25, 0.5], ["As", "2c", 0.25, 0.25, 0.8604]], "relaxed_in": "r²SCAN", "starting_structure": "a calculated one from the Open Quantum Materials Database"}, "values": {"sites": {"Sr": {"Vzz_1e21_V_per_m2": 1.74, "asymmetry": 0.0, "isotope": "87Sr", "quadrupole_coupling_size_MHz": 12.8, "highest_NQR_line_MHz": 2.14}, "Ag1": {"Vzz_1e21_V_per_m2": -0.67, "asymmetry": 0.0}, "Ag2": {"Vzz_1e21_V_per_m2": -7.62, "asymmetry": 0.0}, "As1": {"Vzz_1e21_V_per_m2": -18.8, "asymmetry": 0.0, "Vzz_axis": "along c", "isotope": "75As", "quadrupole_coupling_size_MHz": 142, "highest_NQR_line_MHz": 70.8}, "As2": {"Vzz_1e21_V_per_m2": 1.69, "asymmetry": 0.0, "Vzz_axis": "along c (towards a neighbouring Ag)", "isotope": "75As", "quadrupole_coupling_size_MHz": 12.7, "highest_NQR_line_MHz": 6.36}}}, "ground_state": {"method": "r²SCAN", "program": "dft", "energy_above_hull_meV_per_atom": 70, "magnetic_order": "none"}, "notes_on_the_results": {"notes": ["At As2, a coarser mesh of k-points changes the gradient by 6%.", "By Löwdin's projections, As1's p orbital along the axis of Vzz holds 1.43 electrons, and the two across it 1.12 each on average; As2's p orbital along the axis of Vzz holds 1.37 electrons, and the two across it 1.38 each on average. These counts move charge from anions to cations, so they compare only between sites with like neighbours, and to about 0.03 electron. In our tests such counts followed large changes of a gradient, but not always those of about 10%.", "At Sr, Ag1 and Ag2, a coarser mesh of k-points may change the gradient by up to a quarter, or by 0.04 × 10²¹ V/m² where it is small.", "The remaining notes are on the crystal's structure and ground state.", "Another structure of this formula, one built by analogy with a form of BaAg₂As₂, in space group I4/mmm, lies 29 meV per atom below the crystal."]}, "run_times": {"this_property": ["r²SCAN single point with electric field gradients (10 atoms, 1,690 k-points): 22 s on 16 vCPUs (Intel Xeon).", "r²SCAN single point with electric field gradients (10 atoms, 784 k-points): 36 s on 4 vCPUs (Intel Xeon).", "r²SCAN single point (10 atoms, 384 k-points): 33 s on 4 vCPUs (Intel Xeon).", "Together these used 10 vCPU-minutes."]}}